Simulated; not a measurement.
{"formula": "Ag2CuAsS4", "space_group": "I-4", "property": "thermal expansion", "method": {"name": "the quasi-harmonic approximation to first order (Grüneisen's relation), by finite displacements in r²SCAN", "program": "The DFT code for the forces and stresses, with our own scripts for the phonons and their sums", "known_error": "In our test of r²SCAN on 31 insulators without moments, mostly simple and all bonded in three dimensions, which left out unsettled results, the mean coefficient near 300 K was typically 9% from the measured one, and nine in ten were within 20%."}, "notes": ["Wavevectors q are in the reciprocal axes of the conventional cell.", "The remaining notes are on the crystal's structure and ground state.", "r²SCAN puts Cu's and Ag's filled d levels too high, so such a compound's gap is typically 0.6 to 1.1 eV too narrow, and can close."], "values": {"mean_linear_expansion_at_300_K_1e-6_per_K": null}, "structure": {"cell": {"a": 5.696, "c": 10.343}, "sites": [["Ag", "2a", 0, 0, 0], ["Ag", "2c", 0, 0.5, 0.25], ["Cu", "2b", 0, 0, 0.5], ["As", "2d", 0, 0.5, 0.75], ["S", "8g", 0.2045, 0.7426, 0.6251]], "relaxed_in": "r²SCAN", "starting_structure": "a calculated one from the Alexandria database"}, "ground_state": {"method": "r²SCAN", "program": "dft", "energy_above_hull_meV_per_atom": 13, "magnetic_order": "none"}, "notes_on_the_results": {"notes": ["The expansion isn't settled, since its modes vary too much over the zone: a set of wavevectors and a finer one give mean linear coefficients of 9.3 and 8.5 × 10⁻⁶/K, and differ by up to 2.8 along an axis. The numbers that follow may be far off, and aren't counted as results. The phonons are frozen waves at 3 special wavevectors, in supercells of up to 32 atoms, with the crystal pulled and pushed by up to 0.8%. As a check, a set that samples the zone more coarsely (2 special wavevectors, in supercells of up to 32 atoms) gives a mean coefficient of 9.3 × 10⁻⁶/K and a mean Grüneisen parameter of 0.97, both at 300 K. Along an axis the two sets' coefficients differ by up to 2.8 × 10⁻⁶/K. Both sets were chosen by the learned potentials PET-OMAD and PET-MAD, which give 14.0 and 6.6 × 10⁻⁶/K for the mean coefficient at 300 K, on structures that the potentials relaxed and DFT didn't.", "At 300 K the mean linear coefficient is 8.5 × 10⁻⁶/K: 14.5 across c and −3.6 along c. The mean coefficient is 7.2 at 200 K, 9.0 at 400 K, 9.2 at 500 K, 9.4 at 700 K and 9.6 at 1000 K, and averages 9.3 from 300 to 1000 K. By 1300 K its length along an axis has changed by over 1.7%, beyond which this first-order theory isn't trusted. At face value, and if the crystal stays solid, it gives 9.6 at 1300 K. The modes and the stiffness are kept as at 0 K, so above 300 K a real crystal's coefficient usually rises further than these do. At 100 K these wavevectors give 3.4, which may be far off, since they stand poorly for the lowest modes.", "At 300 K the coefficient is the mean Grüneisen parameter, 0.89, times the heat capacity, 1.82 J/(K cm³), over three times the bulk modulus, 63.3 GPa by Reuss's bound, all at the volume that zero-point motion gives at 0 K. The first two multiply to the thermal pressure coefficient, by which the pressure rises at fixed volume: 1.61 MPa/K. The full quasi-harmonic approximation, which lets the crystal soften as it swells, gives 9.0 × 10⁻⁶/K, and in insulators tends to overshoot. Here the full approximation takes each frequency as a straight line in the strain. In our test on seven cubic crystals, a fifth to a third of its rise over the first-order value came from that simplification.", "The lowest third of the modes, at 52 cm⁻¹ on average and with 62% of their kinetic energy on Ag, have a Grüneisen parameter of −0.50, and add −1.7 × 10⁻⁶/K to the mean coefficient. For the middle third (169 cm⁻¹, 56% on S) those are 1.69 and 5.5, and for the highest (306 cm⁻¹, 81% on S) 1.63 and 4.7. In the coarser set of wavevectors the parameters differ from these by up to 0.22, and the frequencies by up to 2%.", "Modes with a negative Grüneisen parameter, which stiffen as the crystal swells, take 3.0 × 10⁻⁶/K from the mean coefficient, which is 26% of what the rest adds. In the coarser set that share is 19%. They lie at 32 cm⁻¹ on average, with 71% of their kinetic energy on Ag.", "If the cell were held, the thermal pressure would grow by 1.84 across c and 1.36 along c, in MPa/K. The compliances that turn that into strain, at the volume of 0 K, are S₁₁ + S₁₂ = 18.5, S₁₃ = −14.3 and S₃₃ = 36.2 per TPa.", "Zero-point motion changes the static crystal's volume by +0.57%, and warming to 300 K by a further +0.42%, which makes 21.18 Å³ per atom. That takes the bulk modulus from the static crystal's 64.9 GPa to 62.0. The heat capacity at 300 K is 23.1 J/(K·mol of atoms) at constant volume, and 23.2 at constant pressure.", "The calculated modes' frequencies follow, in cm⁻¹ at the volume of 0 K, with each one's Grüneisen parameter under an even pressure in brackets. At q = (1/4, 1/4, 1/2), which stands for 50.0% of the zone: 32 (−3.23), 33 (−1.48), 36 (−1.14), 42 (−0.52), 51 (0.08), 60 (1.06), 78 (1.02), 83 (0.72), 103 (1.62), 127 (1.79), 137 (1.88), 147 (1.64), 193 (1.72), 202 (1.88), 221 (1.62), 226 (1.36), 248 (2.03), 263 (1.93), 269 (1.71), 284 (1.73), 320 (1.44), 347 (1.42), 352 (1.38), 364 (1.30). At q = (1/4, 1/4, 0), which stands for 25.0% of the zone: 26 (−6.15), 28 (−3.21), 35 (−1.66), 40 (−0.42), 54 (0.79), 65 (0.98), 76 (1.11), 83 (1.07), 93 (1.53), 122 (1.66), 135 (1.98), 151 (1.70), 196 (1.69), 204 (1.91), 222 (1.64), 228 (1.34), 248 (1.97), 263 (1.89), 266 (1.67), 287 (1.71), 323 (1.41), 344 (1.46), 349 (1.40), 362 (1.35). At q = (1/4, 1/4, 1), which stands for 25.0% of the zone: 34 (−1.94), 38 (−1.43), 42 (−0.31), 46 (0.28), 50 (0.21), 57 (0.74), 78 (0.70), 82 (0.43), 110 (1.78), 133 (1.80), 136 (1.70), 145 (1.60), 189 (1.81), 202 (1.85), 219 (1.58), 224 (1.39), 248 (2.14), 266 (1.92), 275 (1.77), 279 (1.72), 317 (1.47), 352 (1.37), 356 (1.34), 361 (1.31).", "In DFT the crystal has no imaginary mode at the wavevectors that were calculated for these numbers, near the volume that zero-point motion gives it. It is stable throughout the zone in the learned potentials PET-OMAD, PET-MAD and PET-OMat, on structures that the potentials relaxed and DFT didn't. Left out are defects, melting and other changes of phase, and any anharmonicity beyond the modes' shift with strain.", "A separate calculation of its harmonic spectrum, by frozen waves, found no imaginary mode at its own wavevectors."]}, "run_times": {"this_property": ["The learned potential PET-OMAD, relaxation, and quasi-harmonic phonons in supercells (8-atom unit cell): 2.1 min on 4 vCPUs (AMD EPYC).", "The learned potential PET-MAD, relaxation, and quasi-harmonic phonons in supercells (8-atom unit cell): 2.8 min on 4 vCPUs (AMD EPYC).", "The learned potential PET-OMat, relaxation, and quasi-harmonic phonons in supercells (8-atom unit cell): 2.1 min on 4 vCPUs (AMD EPYC).", "r²SCAN single point, 16 runs (8 atoms, 300 k-points): 20 to 55 s each on 4 vCPUs (Intel Xeon), summing to 9.9 min.", "r²SCAN single point, 384 runs (32 atoms): from 43 s (96 k-points) to 4.2 min (100 k-points) on 16 vCPUs, summing to 13 h.", "Together these used 205 vCPU-hours."]}}